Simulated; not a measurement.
{"material": "amorphous SiO₂/largely crystalline HfO₂ with an oxide layer of 50% La and 50% Lu, at 3.6×10¹⁴ cations/cm²", "family": "thinner and thicker dipole layers between amorphous silica and largely crystalline hafnia", "design": {"dopant": "Lu", "codopant": "La", "share": 50, "cations": 4}, "added_cations_1e14_per_cm2": {"La": 1.81, "Lu": 1.81}, "method": "Learned potentials made this structure. NEP89 quenched the two films, and PET-MAD relaxed them, and then, with every mass set to 25 u, melted the middle of the stack at 5000 K, held it at 3200 K for 4.5 ps, cooled it to 1400 K in 9 ps and then to 100 K, and relaxed it. r²SCAN at 500 eV (PAW, Γ point, dipole correction) then relaxed it for up to 12 steps, towards 0.12 eV/Å. Atoms tagged 0 stayed where the potentials put them, and those tagged 2 moved as one body. The undoped stacks' and crystalline oxides' values were calculated beforehand in the DFT code, with the same PAW files. A threshold shift is the vacuum step of a blank, which is the same stack with a layer of HfO₂, less this stack's. The blank's layer has as many cations as this one. What HSE06 adds to the blank is taken from a blank with eight. No cell was tested for whether bonds still join the silica to the hafnia.", "check_against_measurements": "At this dose the method failed its check. With La, Al and Y, mean shifts from the blank were 0.165 V off, where predicting no shift gives 0.166, though the three came out in the measured order. From the stack with no layer, which wasn't the check's zero, they were 0.05 V off. The measured values were interpolated or scaled from other doses, and the other elements and quantities are unchecked at this one. Measured with La alone, in other stacks: −55 mV for each 10¹⁴/cm² (Suarez-Segovia et al., IEEE Electron Device Letters), and −0.35 V from a cap of unknown dose (Sato et al., VLSI Symposium 2008). No measured shift was compared for Lu.", "limits": "There is no silicon channel, gate metal or fixed charge, and the layer was put at the interface by hand. The potentials have no explicit long-range electrostatics. PET-MAD's energies favour large dipoles more than r²SCAN's do, so it probably exaggerates differences between layers. The slab's free faces can set its gap. The melt's height is fixed by an assumed volume for each oxide, which the added thickness mostly repeats.", "note": "This is one small glass. Its step scatters from glass to glass by 0.6 to 1.2 V, depending on the layer, so only the mean of many is a prediction. A state's shares are as the DFT code divides it among the atoms, and another division would give other shares.", "zero_of_the_shifts": "The blank only adds HfO₂ to HfO₂, which should shift nothing, yet its vacuum step lies 0.21 ± 0.05 V from that of the stack with no layer, for an unknown cause. So the zero of these shifts is unsure by about that much, and those from the blank were mostly more negative than the measured ones.", "threshold_shift_of_all_cells_V": {"mean": -0.319, "standard_error": 0.07, "cells": 128, "mean_from_the_stack_with_no_layer": -0.106}, "r2SCAN": {"vacuum_step_hafnia_less_silica_eV": -1.928, "slab_gap_eV": 4.282, "highest_filled_state_shares": {"O": 0.91, "Si": 0.03, "Hf": 0.0, "Lu": 0.05, "La": 0.0}, "lowest_empty_state_shares": {"O": 0.4, "Si": 0.0, "Hf": 0.6, "Lu": 0.0, "La": 0.0}, "threshold_shift_V": 1.011, "largest_force_left_eV_per_angstrom": 0.12, "dopants": {"La": {"effective_coordination_number": 4.82, "oxygen_bond_angstrom": 2.421, "share_of_its_oxygens_on_Si": 0.7, "share_of_its_oxygens_on_Hf": 0.3}, "Lu": {"effective_coordination_number": 4.59, "oxygen_bond_angstrom": 2.169, "share_of_its_oxygens_on_Si": 0.89, "share_of_its_oxygens_on_Hf": 0.22}}, "Si_O_Si_bridges": 40, "oxygens_on_one_Si": 16, "O_O_bonds": 0}, "structure_from_the_learned_potentials": {"cell_angstrom": [10.5, 10.5, 28.0], "elements": "O Si O O O O O O Si Si O O O Si O O O Si O O Si O O O Si Si O Si Si Si Si O O O O O O Si Si O Si O Si O O O O O Si Si O O O Si O O O Si O O Si O Si O O Si Si O O O O O Hf O O O Hf O O O O O O O O O Hf O Hf O O O O O O O Hf O O O O O Hf O Hf O O O Hf O Hf Hf Hf O O O Hf O Hf Hf O O O Hf Hf O Hf O Hf O O Hf O O O Hf O Hf Hf Hf O Hf O O O O O Lu Lu O La O La O", "tags": "1100001100011111010100011011000110001000100101011100010010010101011010002121112222112222121221221112211112122222121211112112212221221111121221111111111111", "positions_angstrom": [[9.187, 4.324, 12.247], [0.71, 1.266, 9.381], [7.84, 9.416, 5.728], [8.157, 5.403, 7.517], [1.144, 0.239, 5.975], [3.814, 4.537, 5.715], [7.412, 8.604, 9.99], [7.11, 0.798, 9.579], [5.002, 1.686, 6.25], [2.759, 5.348, 6.678], [5.724, 2.92, 5.504], [0.966, 9.918, 18.068], [5.166, 9.802, 10.466], [4.757, 10.127, 12.022], [6.209, 5.727, 12.745], [4.734, 1.202, 12.355], [7.448, 3.324, 9.026], [9.604, 5.518, 11.264], [1.737, 1.59, 8.097], [5.537, 9.236, 13.097], [8.158, 5.497, 5.89], [0.932, 2.723, 5.777], [3.029, 6.828, 6.096], [9.217, 5.193, 9.747], [8.572, 8.341, 11.089], [9.995, 9.21, 8.78], [9.981, 8.517, 10.242], [1.841, 0.225, 11.962], [6.322, 9.556, 6.294], [4.019, 7.942, 6.712], [8.679, 4.283, 8.568], [5.213, 5.627, 10.101], [8.354, 9.401, 12.25], [1.177, 5.092, 6.577], [6.14, 9.698, 7.912], [0.122, 8.522, 5.732], [10.058, 8.482, 14.597], [4.744, 5.787, 8.574], [5.435, 4.437, 5.959], [9.903, 0.354, 8.83], [4.941, 5.496, 11.75], [5.652, 0.36, 5.634], [0.051, 3.935, 6.355], [9.73, 0.906, 14.385], [9.838, 3.474, 7.749], [5.356, 2.598, 10.297], [8.956, 8.503, 7.768], [1.502, 0.173, 10.361], [1.075, 8.693, 14.073], [6.341, 2.162, 9.121], [4.578, 7.365, 8.149], [5.369, 8.294, 5.88], [9.338, 4.465, 5.401], [5.274, 2.666, 11.922], [8.583, 6.984, 5.49], [2.973, 9.179, 6.621], [0.32, 2.498, 10.307], [1.333, 9.26, 6.579], [5.412, 1.902, 7.796], [0.821, 9.662, 12.714], [9.041, 8.372, 6.146], [3.168, 9.726, 12.05], [1.845, 1.586, 6.477], [8.778, 6.862, 11.703], [5.596, 4.886, 7.521], [10.025, 2.317, 15.125], [6.456, 9.819, 9.49], [3.397, 1.702, 6.068], [0.726, 5.557, 11.365], [3.217, 5.222, 8.261], [0.969, 8.95, 8.135], [6.674, 5.241, 5.26], [6.372, 7.809, 22.313], [3.789, 2.595, 19.084], [10.328, 6.071, 22.687], [1.129, 2.38, 18.926], [8.729, 9.787, 14.126], [8.579, 0.788, 17.264], [2.27, 9.567, 22.734], [5.075, 9.558, 22.683], [2.589, 4.312, 20.91], [10.369, 4.322, 20.724], [3.772, 9.456, 19.056], [9.321, 4.425, 17.078], [2.271, 6.061, 22.728], [7.845, 0.812, 20.922], [6.371, 0.81, 22.31], [7.517, 9.563, 22.74], [0.059, 4.262, 18.646], [10.376, 0.814, 20.727], [4.372, 8.167, 16.655], [10.321, 2.574, 22.677], [2.594, 0.812, 20.919], [7.338, 9.26, 15.453], [5.126, 7.804, 20.725], [7.847, 7.817, 20.929], [2.632, 9.239, 17.033], [4.035, 3.784, 16.798], [6.189, 9.819, 18.376], [5.118, 4.308, 20.717], [2.265, 2.566, 22.729], [1.65, 4.548, 17.647], [7.917, 2.821, 17.329], [9.167, 9.56, 19.107], [2.398, 2.736, 17.339], [10.377, 7.828, 20.734], [9.301, 7.863, 17.078], [7.841, 4.318, 20.917], [3.709, 6.061, 21.2], [7.512, 2.563, 22.728], [8.959, 6.067, 21.213], [1.121, 4.315, 22.307], [5.02, 4.193, 18.401], [5.124, 0.805, 20.722], [2.005, 9.387, 15.187], [5.074, 6.054, 22.679], [5.062, 7.861, 18.519], [9.061, 2.675, 19.034], [0.098, 7.966, 18.609], [7.854, 9.36, 17.417], [5.07, 2.562, 22.676], [7.423, 6.041, 15.203], [1.716, 7.363, 13.484], [1.127, 7.817, 22.317], [1.122, 0.816, 22.311], [6.144, 2.206, 18.037], [3.71, 9.562, 21.206], [7.517, 6.06, 22.738], [8.954, 2.567, 21.203], [6.898, 7.431, 17.883], [10.327, 9.575, 22.698], [3.705, 2.562, 21.199], [3.942, 6.687, 12.141], [6.586, 2.914, 12.779], [0.392, 2.037, 16.536], [4.815, 0.788, 18.577], [6.864, 4.633, 17.72], [6.367, 4.311, 22.305], [10.281, 0.919, 18.503], [8.963, 9.567, 21.218], [2.595, 7.814, 20.922], [8.184, 6.104, 17.008], [9.582, 6.117, 19.04], [4.316, 6.036, 18.977], [0.261, 3.375, 14.215], [1.804, 7.573, 17.81], [3.376, 0.779, 17.153], [7.686, 4.364, 13.701], [0.821, 3.395, 12.184], [4.293, 4.003, 12.067], [2.021, 7.518, 11.323], [1.926, 1.661, 12.57], [5.527, 7.487, 14.416], [8.406, 2.837, 15.349]]}, "structure_after_r2SCAN": {"cell_angstrom": [10.5, 10.5, 28.0], "elements": "O Si O O O O O O Si Si O O O Si O O O Si O O Si O O O Si Si O Si Si Si Si O O O O O O Si Si O Si O Si O O O O O Si Si O O O Si O O O Si O O Si O Si O O Si Si O O O O O Hf O O O Hf O O O O O O O O O Hf O Hf O O O O O O O Hf O O O O O Hf O Hf O O O Hf O Hf Hf Hf O O O Hf O Hf Hf O O O Hf Hf O Hf O Hf O O Hf O O O Hf O Hf Hf Hf O Hf O O O O O Lu Lu O La O La O", "tags": "1100001100011111010100011011000110001000100101011100010010010101011010002121112222112222121221221112211112122222121211112112212221221111121221111111111111", "positions_angstrom": [[8.888, 4.37, 12.202], [0.71, 1.262, 9.379], [7.84, 9.416, 5.728], [8.157, 5.403, 7.517], [1.144, 0.239, 5.975], [3.814, 4.537, 5.715], [7.301, 8.533, 9.893], [7.014, 0.794, 9.647], [5.002, 1.686, 6.25], [2.759, 5.348, 6.678], [5.724, 2.92, 5.504], [0.228, 9.97, 18.162], [5.051, 9.769, 10.447], [4.662, 10.158, 11.987], [6.015, 5.809, 12.74], [4.585, 1.245, 12.246], [7.448, 3.324, 9.026], [9.432, 5.548, 11.278], [1.737, 1.59, 8.097], [5.601, 9.371, 13.058], [8.158, 5.497, 5.89], [0.932, 2.723, 5.777], [3.029, 6.828, 6.096], [9.202, 5.232, 9.73], [8.462, 8.384, 11.004], [9.995, 9.21, 8.78], [9.925, 8.506, 10.228], [1.73, 0.232, 12.023], [6.322, 9.556, 6.294], [4.019, 7.942, 6.712], [8.679, 4.283, 8.568], [5.12, 5.69, 10.134], [8.198, 9.582, 11.996], [1.177, 5.092, 6.577], [6.14, 9.698, 7.912], [0.122, 8.522, 5.732], [9.308, 8.513, 14.252], [4.744, 5.787, 8.574], [5.435, 4.437, 5.959], [9.903, 0.354, 8.83], [4.766, 5.541, 11.746], [5.652, 0.36, 5.634], [0.051, 3.935, 6.355], [8.846, 0.75, 14.462], [9.838, 3.474, 7.749], [5.296, 2.686, 10.241], [8.956, 8.503, 7.768], [1.523, 0.215, 10.394], [0.396, 8.767, 14.03], [6.319, 2.176, 9.123], [4.578, 7.365, 8.149], [5.369, 8.294, 5.88], [9.338, 4.465, 5.401], [5.138, 2.719, 11.852], [8.583, 6.984, 5.49], [2.973, 9.179, 6.621], [0.244, 2.49, 10.284], [1.333, 9.26, 6.579], [5.412, 1.902, 7.796], [0.608, 9.694, 12.646], [9.041, 8.372, 6.146], [3.08, 9.73, 12.198], [1.845, 1.586, 6.477], [8.656, 6.929, 11.682], [5.596, 4.886, 7.521], [9.267, 2.155, 15.139], [6.372, 9.808, 9.492], [3.397, 1.702, 6.068], [0.546, 5.51, 11.507], [3.217, 5.222, 8.261], [0.969, 8.95, 8.135], [6.674, 5.241, 5.26], [5.575, 7.883, 22.301], [2.989, 2.666, 19.071], [9.532, 6.145, 22.675], [0.344, 2.449, 18.91], [7.826, 9.732, 13.918], [7.777, 0.848, 17.28], [1.473, 9.641, 22.722], [4.278, 9.632, 22.671], [1.792, 4.386, 20.898], [9.572, 4.397, 20.711], [3.0, 9.519, 19.053], [8.559, 4.463, 17.085], [1.474, 6.135, 22.716], [7.048, 0.887, 20.91], [5.574, 0.884, 22.298], [6.72, 9.637, 22.728], [-0.703, 4.308, 18.64], [9.579, 0.888, 20.714], [3.601, 8.231, 16.638], [9.524, 2.648, 22.665], [1.798, 0.886, 20.907], [6.622, 9.124, 15.456], [4.329, 7.878, 20.713], [7.05, 7.891, 20.917], [1.857, 9.293, 17.045], [3.263, 3.83, 16.785], [5.397, 9.892, 18.294], [4.321, 4.383, 20.705], [1.468, 2.64, 22.717], [0.85, 4.576, 17.576], [7.139, 2.878, 17.326], [8.376, 9.621, 19.098], [1.629, 2.77, 17.316], [9.58, 7.902, 20.722], [8.578, 7.936, 17.053], [7.044, 4.392, 20.905], [2.912, 6.135, 21.188], [6.715, 2.637, 22.716], [8.162, 6.141, 21.201], [0.324, 4.389, 22.294], [4.239, 4.25, 18.386], [4.327, 0.879, 20.71], [1.063, 9.516, 15.286], [4.277, 6.128, 22.667], [4.291, 7.928, 18.495], [8.274, 2.735, 19.028], [-0.664, 8.051, 18.606], [7.093, 9.413, 17.384], [4.273, 2.636, 22.664], [6.804, 6.067, 15.253], [1.198, 7.438, 13.624], [0.33, 7.891, 22.305], [0.325, 0.89, 22.299], [5.358, 2.289, 18.045], [2.914, 9.636, 21.193], [6.72, 6.134, 22.726], [8.158, 2.641, 21.191], [6.148, 7.495, 17.924], [9.53, 9.649, 22.686], [2.908, 2.637, 21.187], [3.726, 6.685, 12.23], [6.422, 2.951, 12.751], [-0.372, 1.947, 16.553], [4.047, 0.854, 18.567], [6.087, 4.699, 17.715], [5.57, 4.385, 22.293], [9.502, 0.964, 18.493], [8.166, 9.641, 21.205], [1.799, 7.888, 20.91], [7.461, 6.166, 17.104], [8.789, 6.183, 19.022], [3.542, 6.102, 18.958], [-0.413, 3.104, 14.173], [1.036, 7.625, 17.824], [2.62, 0.831, 17.146], [7.425, 4.44, 13.719], [0.468, 3.294, 12.233], [4.143, 4.036, 12.021], [1.736, 7.533, 11.498], [1.737, 1.662, 12.671], [5.055, 7.469, 14.423], [7.741, 2.843, 15.374]]}, "run_times": ["melt and quench of 2 cells with the learned potential PET-MAD, 64 runs (154 atoms): 2,233 to 4,545 s each on 4 vCPUs (AMD EPYC, Intel Xeon).", "r²SCAN relaxation, 128 runs (154 atoms): 103 to 852 s each on 16 vCPUs (AMD EPYC, Intel Xeon).", "HSE06 single point, 4 runs (154 atoms): 422 to 694 s each on 16 vCPUs (AMD EPYC)."]}